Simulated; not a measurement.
{"formula": "KMgF3", "space_group": "Pm-3m", "property": "relaxed structure and ground state", "method": {"name": "r²SCAN", "program": "dft", "in_general": "The crystal is relaxed with density functional theory in a plane-wave PAW code, using r²SCAN, a meta-GGA functional, with spin. DFT starts from a learned potential's guess (PET-MAD or PET-OMat) where that lies near the starting structure, and from the starting structure too where the guess goes far. A few collinear magnetic orders are tried wherever a moment survives, and the relaxation keeps the starting symmetry unless such an order lowers it. All this is at 0 K, for perfectly ordered crystals, without zero-point energy, spin–orbit coupling, a Hubbard U or long-range dispersion forces."}, "values": {"volume_Å3_per_atom": 12.62, "density_g_per_cm3": 3.17, "formation_energy_eV_per_atom": -3.577, "cohesive_energy_eV_per_atom": 4.62, "band_gap_eV": 8.3, "least_direct_gap_eV": 8.61, "magnetic_order": "none"}, "structure": {"cell": {"a": 3.981}, "sites": [["K", "1a", 0, 0, 0], ["Mg", "1b", 0.5, 0.5, 0.5], ["F", "3c", 0, 0.5, 0.5]], "relaxed_in": "r²SCAN", "starting_structure": "a measured one from the Crystallography Open Database", "before_relaxation": {"space_group": "Pm-3m", "cell": {"a": 3.99}, "sites": [["K", "1a", 0, 0, 0], ["Mg", "1b", 0.5, 0.5, 0.5], ["F", "3c", 0, 0.5, 0.5]]}}, "measured": ["Measured at an unlisted temperature: a = 3.990 Å (Chakhmouradian et al., Physics and Chemistry of Minerals, 2001; COD 9006966). The relaxed volume is 0.7% smaller."], "notes_on_the_results": {"notes": ["Relaxed KMgF₃: space group Pm-3m, 5 atoms in the primitive cell, 12.62 Å³ per atom, 3.17 g/cm³", "Neighbours: K has 12 F at 2.81 Å [KF₁₂ cuboctahedron]. Mg has 6 F at 1.99 Å [MgF₆ octahedron]. F has 2 Mg at 1.99 Å (180° apart) and 4 K at 2.81 Å. The shortest K–Mg distance is 3.45 Å, K–K 3.98 Å and Mg–Mg 3.98 Å.", "Formation energy: −3.577 eV per atom, from bcc K (space group Im-3m), hcp Mg (space group P6_3/mmc) and F₂ molecules.", "Magnetism: no moments survive from a start with parallel spins.", "Band gap (r²SCAN): 8.30 eV, indirect, from R to Γ. The least direct gap is 8.61 eV, at Γ."]}, "run_times": {"this_calculation": ["r²SCAN single point, 2 runs (5 atoms): 2 s (686 k-points) and 3 s (128 k-points, spin-polarised) on 4 vCPUs (Intel Xeon).", "r²SCAN relaxation (5 atoms, 128 k-points, 4 steps): 3 s on 4 vCPUs (Intel Xeon).", "r²SCAN single point with band energies, 2 runs (5 atoms, 128 k-points): 1 s (bands at 44 k-points) and 1 s (bands at 4 k-points) on 4 vCPUs (AMD EPYC).", "Together these used 40 vCPU-seconds."]}}